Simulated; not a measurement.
{"material": "Cu on AlGaSb₂(110)", "family": "semiconductors under one contact", "design": {"semiconductor": "AlGaSb2", "face": "(110)", "contact": "Cu"}, "name": "Cu on AlGaSb₂(110)", "semiconductor": "AlGaSb2", "semiconductor_face": "(110)", "contact": "Cu", "contact_structure": "fcc", "contact_space_group": "Fm-3m", "spin": "none, so any magnetic order is left out", "terminating_element": null, "segregated_element": null, "method": "Periodic cells of alternating semiconductor and contact, each with two interfaces and its own orientation of the contact, which takes the strain. The learned potential PET-MAD chose each cell's endings and arrangement. Our DFT code then relaxed all but the semiconductor's middle in r²SCAN (PAW, 480 eV). A barrier joins r²SCAN's Fermi level to the bulk's HSE06 band edges through the electrostatic potential in that middle, with spin–orbit coupling in the valence edge. It and the interface energy are means of the cell's two interfaces. The interface energy is against the bulk semiconductor and the strained contact, whose strain energy is the learned potential's, at the chemical potentials given, which are in the middle of any range that is left free, and against the pure element for any added atoms. That with no reservoir has each cell at the potentials that favour it least, of those that the two crystals allow with the difference between the two mixed elements held as given. A relaxation has settled once its forces are under 0.12 eV/Å and the next step promises under 0.03 eV, or once they are under 0.35 eV/Å and two steps have gained under 0.03 eV.", "check_against_measurements": {"summary": "The calculated electron barriers were compared with 84 published values, for cleanly laid metals and a few silicides on 16 semiconductors, and their difference between two semiconductors under one contact was 0.42 eV off (root mean square), or 0.38 eV without two partly finished cases. Diamond, SiC, GaN and ZnO were then set aside, as their barriers had been 0.6 to 1.2 eV off in separate checks of changing the contact, and on the other eleven it was 0.30 eV off, against 0.58 eV for predicting none, with barriers that were 0.16 eV too low on average, and nearly 0.4 eV on ZnS, ZnTe and CdTe. The difference between two contacts on one III–V crystal was worse than predicting none, and so was that between two nitrides or other such compounds on Si or Ge. On Ge, counting a later comparison, six of the seven contacts that were calculated under 0.35 eV measure 0.49 to 0.60. The ordered alloys, InAs, GaSb, AlSb, AlP, BP, BAs, BeTe, CdSe, the polar faces of CdS, compound contacts on any of these but Si and Ge, hole barriers, interface energies and the effect of changing the face are unchecked.", "properties": {"electron barrier": {"bar": "missed, with an error in a change of 0.42 eV, against a bar of 0.40 and 1.50 for predicting no change, once two partly finished cases are counted", "least_change_taken_as_resolved": "0.45 eV"}}, "failed": {"a barrier's change between two contacts on one III–V crystal": "an error in a change of 0.22 eV, against a bar of 0.40 and 0.17 for predicting no change", "a barrier's change between two nitrides or other such compounds on Si or Ge": "an error in a change of 0.36 eV, against a bar of 0.40 and 0.26 for predicting no change"}}, "notes": ["every interface is clean and at 0 K; the search lets the outer 3 to 4 Å of each crystal mix, which for a reactive metal can take up most or all of the contact, as that may be only 11 Å thick", "the search is short and can miss the lowest arrangement, and the barriers have no image lowering or band bending", "the k-mesh is shifted to leave out the zone's centre, so states at a band's very edge aren't sampled; a negative barrier means that the Fermi level lies in the band, and its size is rough", "VASP supplied the band edges' small steps from the k-mesh to the true extrema, and the spin–orbit shift", "the two mixed elements' chemical potentials differ as the energies of formation of AlSb and GaSb do, or as nearly as the contact allows", "AlGaSb₂ is an ordered crystal, which stands for the alloy with equal parts", "a parent compound's calculated gap is 0.2 to 0.4 eV too narrow, so this crystal's is probably narrower than the real alloy's"], "electron_barrier_eV": 0.41, "hole_barrier_eV": 0.44, "hse06_band_gap_eV": 0.85, "interface_energy_J_per_m2": 0.84, "interface_energy_with_no_reservoir_J_per_m2": 0.84, "values_are": "means over the cells", "cells_without_a_result": 0, "barrier_standard_error_eV": 0.07, "barrier_standard_error_is": "from the 0.14 eV by which such a contact's cells usually scatter", "chemical_potentials_against_the_elements_eV": {"Al": -0.3, "Ga": -0.23, "Sb": -0.23, "Cu": 0.0}, "cells": [{"contact_face": "(110)", "contact_strains_percent": [-0.5, -0.7], "area_angstrom2": 53.6, "formula": "Al15Cu59Ga12Sb26", "electron_barrier_eV": 0.46, "hole_barrier_eV": 0.39, "interface_energy_J_per_m2": 0.66, "rough_electron_barriers_at_the_semiconductors_upper_and_lower_faces_from_the_field_in_its_middle_eV": [0.51, 0.41], "k_mesh": [4, 4, 1], "largest_force_eV_per_angstrom": 0.053, "relaxation_settled": true, "thickest_mixed_layer_angstrom": 1.3, "contact_atoms": 59, "contact_atoms_over_3.6_angstrom_from_the_semiconductors": 34, "structure_from_the_learned_potential": {"lattice_angstrom": [[4.358, 6.152, 0.0], [-4.358, 6.152, 0.0], [-0.707, -4.089, 40.782]], "species": ["Cu", "Cu", "Cu", "Cu", "Cu", "Cu", "Cu", "Cu", "Cu", "Cu", "Cu", "Cu", "Cu", "Cu", "Cu", "Cu", "Cu", "Cu", "Al", "Al", "Sb", "Sb", "Sb", "Sb", "Ga", "Ga", "Al", "Al", "Sb", "Sb", "Sb", "Sb", "Ga", "Ga", "Sb", "Al", "Sb", "Al", "Ga", "Sb", "Ga", "Sb", "Sb", "Al", "Sb", "Al", "Ga", "Sb", "Ga", "Sb", "Sb", "Al", "Sb", "Al", "Ga", "Sb", "Ga", "Sb", "Sb", "Sb", "Al", "Al", "Ga", "Ga", "Sb", "Sb", "Sb", "Sb", "Cu", "Al", "Cu", "Cu", "Al", "Cu", "Al", "Cu", "Cu", "Cu", "Cu", "Cu", "Cu", "Cu", "Cu", "Cu", "Cu", "Cu", "Cu", "Cu", "Cu", "Cu", "Cu", "Cu", "Cu", "Cu", "Cu", "Cu", "Cu", "Cu", "Cu", "Cu", "Cu", "Cu", "Cu", "Cu", "Cu", "Cu", "Cu", "Cu", "Cu", "Cu", "Cu", "Cu"], "cartesian_positions_angstrom": [[3.331, 6.805, -18.324], [-1.026, 6.805, -18.322], [0.415, 2.703, -18.3], [0.415, 8.855, -18.301], [-2.474, 4.75, -18.276], [1.884, 4.751, -18.279], [-0.294, 10.926, -17.055], [-0.294, 4.774, -17.054], [-1.768, 2.674, -17.02], [-1.768, 8.826, -17.02], [-3.194, 6.82, -17.013], [1.164, 6.82, -17.014], [3.359, 6.812, -15.794], [-1.0, 6.812, -15.793], [0.402, 2.71, -15.743], [0.402, 8.862, -15.743], [-2.461, 4.754, -15.716], [1.898, 4.754, -15.717], [2.529, 8.743, -14.469], [-1.829, 8.743, -14.469], [-0.228, 11.009, -14.22], [-0.228, 4.857, -14.22], [2.177, 7.717, -12.015], [-2.181, 7.716, -12.014], [-0.002, 0.041, -11.9], [-0.002, 6.193, -11.899], [2.182, 3.086, -9.817], [2.182, 9.236, -9.816], [0.007, 10.759, -9.782], [0.004, 4.606, -9.781], [-2.176, 7.698, -7.64], [2.182, 7.698, -7.638], [0.002, 6.162, -7.611], [0.002, 12.315, -7.611], [0.0, 10.772, -5.448], [2.179, 3.076, -5.448], [0.0, 4.62, -5.448], [-2.179, 3.076, -5.448], [4.358, 6.152, -3.269], [-2.179, 7.684, -3.269], [0.0, 6.152, -3.269], [2.179, 7.684, -3.269], [0.0, 10.772, -1.09], [2.179, 3.076, -1.09], [0.0, 4.62, -1.09], [-2.179, 3.076, -1.09], [4.358, 6.152, 1.09], [-2.179, 7.684, 1.09], [0.0, 6.152, 1.09], [2.179, 7.684, 1.09], [0.0, 10.772, 3.269], [2.179, 3.076, 3.269], [0.0, 4.62, 3.269], [-2.179, 3.076, 3.269], [4.358, 6.152, 5.448], [-2.179, 7.684, 5.448], [0.0, 6.152, 5.448], [2.179, 7.684, 5.448], [0.002, 4.565, 7.579], [-0.001, 10.753, 7.61], [2.165, 9.22, 7.633], [-2.168, 9.191, 7.669], [-0.073, 6.199, 9.638], [0.045, 0.094, 9.685], [2.144, 7.658, 9.809], [-2.17, 7.793, 9.952], [-0.294, 4.665, 11.868], [-0.186, 11.002, 11.984], [-1.753, 8.874, 12.239], [2.469, 8.6, 12.297], [-2.44, 4.747, 13.511], [0.425, 2.668, 13.515], [-1.035, 6.851, 13.526], [0.401, 8.882, 13.578], [1.885, 4.785, 13.581], [3.391, 6.764, 13.636], [1.166, 6.852, 14.825], [-1.776, 8.871, 14.82], [-1.738, 2.686, 14.832], [-3.169, 6.814, 14.845], [-0.298, 4.793, 14.848], [-0.248, 10.92, 14.91], [1.888, 4.788, 16.109], [-2.443, 4.756, 16.109], [0.431, 2.716, 16.106], [-1.002, 6.821, 16.123], [0.436, 8.871, 16.139], [3.353, 6.822, 16.157], [-0.284, 10.92, 17.412], [-3.179, 6.817, 17.394], [-1.742, 2.715, 17.396], [-1.746, 8.873, 17.382], [-0.277, 4.763, 17.401], [1.167, 6.824, 17.409], [3.35, 6.817, 18.68], [0.441, 2.712, 18.661], [-2.463, 4.767, 18.659], [1.894, 4.768, 18.665], [-1.01, 6.817, 18.67], [0.438, 8.868, 18.676], [-1.738, 2.716, 19.936], [-0.285, 4.763, 19.938], [-3.189, 6.818, 19.943], [1.168, 6.818, 19.95], [-1.739, 8.868, 19.932], [-0.284, 10.915, 19.943], [-2.469, 4.77, 21.208], [-1.007, 6.813, 21.209], [0.444, 2.713, 21.213], [0.443, 8.865, 21.219], [1.888, 4.769, 21.21], [3.352, 6.813, 21.212]]}, "structure_relaxed_in_r2scan": {"lattice_angstrom": [[4.358, 6.152, 0.0], [-4.358, 6.152, 0.0], [-0.695, -4.063, 40.859]], "species": ["Cu", "Cu", "Cu", "Cu", "Cu", "Cu", "Cu", "Cu", "Cu", "Cu", "Cu", "Cu", "Cu", "Cu", "Cu", "Cu", "Cu", "Cu", "Al", "Al", "Sb", "Sb", "Sb", "Sb", "Ga", "Ga", "Al", "Al", "Sb", "Sb", "Sb", "Sb", "Ga", "Ga", "Sb", "Al", "Sb", "Al", "Ga", "Sb", "Ga", "Sb", "Sb", "Al", "Sb", "Al", "Ga", "Sb", "Ga", "Sb", "Sb", "Al", "Sb", "Al", "Ga", "Sb", "Ga", "Sb", "Sb", "Sb", "Al", "Al", "Ga", "Ga", "Sb", "Sb", "Sb", "Sb", "Cu", "Al", "Cu", "Cu", "Al", "Cu", "Al", "Cu", "Cu", "Cu", "Cu", "Cu", "Cu", "Cu", "Cu", "Cu", "Cu", "Cu", "Cu", "Cu", "Cu", "Cu", "Cu", "Cu", "Cu", "Cu", "Cu", "Cu", "Cu", "Cu", "Cu", "Cu", "Cu", "Cu", "Cu", "Cu", "Cu", "Cu", "Cu", "Cu", "Cu", "Cu", "Cu", "Cu"], "cartesian_positions_angstrom": [[3.33, 6.796, -18.364], [-1.026, 6.796, -18.364], [0.409, 2.69, -18.324], [0.414, 8.845, -18.322], [-2.479, 4.74, -18.299], [1.882, 4.74, -18.304], [-0.301, 10.921, -17.08], [-0.303, 4.767, -17.079], [-1.768, 2.67, -17.035], [-1.765, 8.821, -17.038], [-3.186, 6.809, -17.053], [1.167, 6.804, -17.054], [3.369, 6.797, -15.805], [-0.99, 6.795, -15.804], [0.408, 2.684, -15.75], [0.41, 8.841, -15.748], [-2.483, 4.758, -15.715], [1.876, 4.759, -15.722], [2.557, 8.737, -14.462], [-1.812, 8.742, -14.464], [-0.254, 10.996, -14.187], [-0.25, 4.847, -14.189], [2.177, 7.727, -12.002], [-2.181, 7.729, -12.004], [0.003, 0.049, -11.882], [0.001, 6.2, -11.883], [2.185, 3.093, -9.809], [2.186, 9.244, -9.809], [0.008, 10.775, -9.767], [0.008, 4.623, -9.766], [-2.176, 7.695, -7.634], [2.181, 7.694, -7.634], [0.002, 6.161, -7.606], [0.002, 12.314, -7.606], [0.0, 10.772, -5.448], [2.179, 3.076, -5.448], [0.0, 4.62, -5.448], [-2.179, 3.076, -5.448], [4.358, 6.152, -3.269], [-2.179, 7.684, -3.269], [0.0, 6.152, -3.269], [2.179, 7.684, -3.269], [0.0, 10.772, -1.09], [2.179, 3.076, -1.09], [0.0, 4.62, -1.09], [-2.179, 3.076, -1.09], [4.358, 6.152, 1.09], [-2.179, 7.684, 1.09], [0.0, 6.152, 1.09], [2.179, 7.684, 1.09], [0.0, 10.772, 3.269], [2.179, 3.076, 3.269], [0.0, 4.62, 3.269], [-2.179, 3.076, 3.269], [4.358, 6.152, 5.448], [-2.179, 7.684, 5.448], [0.0, 6.152, 5.448], [2.179, 7.684, 5.448], [0.006, 4.58, 7.563], [-0.002, 10.761, 7.59], [2.169, 9.23, 7.626], [-2.168, 9.199, 7.661], [-0.069, 6.228, 9.604], [0.038, 0.09, 9.659], [2.152, 7.676, 9.801], [-2.186, 7.791, 9.932], [-0.329, 4.672, 11.81], [-0.24, 10.975, 11.929], [-1.721, 8.839, 12.209], [2.511, 8.615, 12.291], [-2.478, 4.758, 13.493], [0.432, 2.63, 13.504], [-1.027, 6.827, 13.511], [0.404, 8.877, 13.558], [1.862, 4.776, 13.528], [3.399, 6.743, 13.608], [1.153, 6.838, 14.845], [-1.769, 8.861, 14.817], [-1.737, 2.679, 14.823], [-3.174, 6.805, 14.875], [-0.319, 4.775, 14.877], [-0.268, 10.92, 14.917], [1.883, 4.781, 16.103], [-2.457, 4.744, 16.117], [0.437, 2.707, 16.112], [-1.012, 6.82, 16.149], [0.442, 8.871, 16.14], [3.349, 6.822, 16.173], [-0.287, 10.921, 17.429], [-3.182, 6.809, 17.419], [-1.739, 2.718, 17.409], [-1.741, 8.878, 17.396], [-0.274, 4.759, 17.422], [1.167, 6.819, 17.426], [3.345, 6.824, 18.708], [0.445, 2.709, 18.68], [-2.461, 4.768, 18.681], [1.898, 4.772, 18.687], [-1.011, 6.822, 18.695], [0.447, 8.867, 18.693], [-1.734, 2.726, 19.956], [-0.286, 4.763, 19.969], [-3.181, 6.827, 19.972], [1.177, 6.828, 19.979], [-1.737, 8.876, 19.949], [-0.282, 10.918, 19.975], [-2.468, 4.785, 21.249], [-0.995, 6.818, 21.242], [0.452, 2.723, 21.244], [0.449, 8.871, 21.251], [1.889, 4.785, 21.245], [3.365, 6.819, 21.25]]}}, {"contact_face": "(110)", "contact_strains_percent": [-0.5, -0.7], "area_angstrom2": 80.4, "formula": "Al21Cu89Ga18Sb39", "electron_barrier_eV": 0.44, "hole_barrier_eV": 0.41, "interface_energy_J_per_m2": 0.93, "k_mesh": [4, 4, 1], "largest_force_eV_per_angstrom": 0.05, "relaxation_settled": true, "thickest_mixed_layer_angstrom": 1.4, "contact_atoms": 89, "contact_atoms_over_3.6_angstrom_from_the_semiconductors": 45, "structure_from_the_learned_potential": {"lattice_angstrom": [[4.358, 6.152, 0.0], [-8.716, 6.152, 0.0], [3.433, -3.913, 40.315]], "species": ["Cu", "Cu", "Cu", "Cu", "Cu", "Cu", "Cu", "Cu", "Cu", "Cu", "Cu", "Cu", "Cu", "Cu", "Cu", "Cu", "Cu", "Cu", "Cu", "Cu", "Cu", "Al", "Cu", "Cu", "Al", "Cu", "Sb", "Cu", "Al", "Cu", "Cu", "Cu", "Sb", "Sb", "Sb", "Sb", "Ga", "Sb", "Ga", "Ga", "Sb", "Al", "Al", "Al", "Sb", "Sb", "Ga", "Sb", "Sb", "Sb", "Ga", "Ga", "Sb", "Al", "Sb", "Al", "Sb", "Al", "Ga", "Sb", "Ga", "Sb", "Ga", "Sb", "Sb", "Al", "Sb", "Al", "Sb", "Al", "Ga", "Sb", "Ga", "Sb", "Ga", "Sb", "Sb", "Al", "Sb", "Al", "Sb", "Al", "Ga", "Sb", "Ga", "Sb", "Ga", "Sb", "Sb", "Al", "Sb", "Al", "Al", "Sb", "Ga", "Sb", "Ga", "Sb", "Ga", "Sb", "Sb", "Cu", "Cu", "Al", "Sb", "Sb", "Al", "Cu", "Al", "Cu", "Cu", "Cu", "Cu", "Cu", "Cu", "Cu", "Cu", "Cu", "Cu", "Cu", "Cu", "Cu", "Cu", "Cu", "Cu", "Cu", "Cu", "Cu", "Cu", "Cu", "Cu", "Cu", "Cu", "Cu", "Cu", "Cu", "Cu", "Cu", "Cu", "Cu", "Cu", "Cu", "Cu", "Cu", "Cu", "Cu", "Cu", "Cu", "Cu", "Cu", "Cu", "Cu", "Cu", "Cu", "Cu", "Cu", "Cu", "Cu", "Cu", "Cu", "Cu", "Cu", "Cu", "Cu", "Cu", "Cu", "Cu"], "cartesian_positions_angstrom": [[-0.762, 6.228, -18.278], [-4.154, 3.457, -18.277], [-3.184, 6.903, -18.285], [1.673, 5.55, -18.248], [-1.705, 2.782, -18.252], [-2.217, 10.324, -18.248], [-4.624, 11.004, -18.208], [0.699, 2.114, -18.201], [-5.587, 7.58, -18.226], [-2.449, 4.828, -17.063], [-4.894, 5.506, -17.035], [-0.012, 4.194, -16.998], [0.943, 7.577, -16.988], [2.416, 3.493, -16.978], [-1.518, 8.265, -16.988], [-7.34, 6.241, -16.889], [-0.996, 0.722, -16.877], [-3.894, 8.96, -16.93], [-3.23, 6.865, -15.761], [-0.735, 6.265, -15.737], [-4.165, 3.432, -15.704], [-1.728, 2.789, -15.687], [1.699, 5.49, -15.685], [-2.241, 10.347, -15.678], [-5.606, 7.628, -15.654], [0.709, 2.226, -15.612], [-4.721, 10.57, -14.867], [-2.366, 4.874, -14.558], [-1.562, 8.246, -14.475], [0.958, 7.563, -14.439], [-0.973, 0.792, -14.331], [-7.284, 6.368, -14.273], [-4.823, 5.342, -14.086], [0.083, 4.377, -13.978], [-6.487, 8.008, -12.186], [2.107, 7.682, -12.088], [-8.611, 6.321, -12.025], [-2.09, 7.671, -11.924], [0.029, 6.049, -11.794], [-4.424, 6.443, -11.656], [-4.348, 10.809, -9.913], [-2.192, 3.057, -9.857], [2.185, 3.093, -9.822], [-2.161, 9.291, -9.819], [-4.337, 4.634, -9.753], [-0.014, 4.545, -9.664], [-4.347, 12.3, -7.663], [2.176, 7.685, -7.656], [-6.517, 7.697, -7.647], [-2.183, 7.727, -7.645], [-4.342, 6.172, -7.587], [-0.017, 6.184, -7.579], [-4.358, 4.62, -5.448], [-2.179, 9.228, -5.448], [-4.358, 10.772, -5.448], [2.179, 3.076, -5.448], [0.0, 4.62, -5.448], [-2.179, 3.076, -5.448], [-4.358, 6.152, -3.269], [-2.179, 7.684, -3.269], [4.358, 6.152, -3.269], [-6.537, 7.684, -3.269], [0.0, 6.152, -3.269], [2.179, 7.684, -3.269], [-4.358, 4.62, -1.09], [-2.179, 9.228, -1.09], [-4.358, 10.772, -1.09], [2.179, 3.076, -1.09], [0.0, 4.62, -1.09], [-2.179, 3.076, -1.09], [-4.358, 6.152, 1.09], [-2.179, 7.684, 1.09], [4.358, 6.152, 1.09], [-6.537, 7.684, 1.09], [0.0, 6.152, 1.09], [2.179, 7.684, 1.09], [-4.358, 4.62, 3.269], [-2.179, 9.228, 3.269], [-4.358, 10.772, 3.269], [2.179, 3.076, 3.269], [0.0, 4.62, 3.269], [-2.179, 3.076, 3.269], [-4.358, 6.152, 5.448], [-2.179, 7.684, 5.448], [4.358, 6.152, 5.448], [-6.537, 7.684, 5.448], [0.0, 6.152, 5.448], [2.179, 7.684, 5.448], [-4.349, 4.471, 7.491], [2.129, 3.136, 7.57], [-4.389, 10.764, 7.618], [-2.241, 9.202, 7.636], [-2.11, 3.033, 7.684], [-0.013, 4.699, 7.716], [-4.329, 6.155, 9.477], [-6.541, 7.626, 9.633], [-4.364, 12.266, 9.815], [-2.233, 7.758, 9.879], [0.006, 6.314, 9.901], [-2.093, 1.64, 10.021], [-4.527, 4.456, 11.614], [-2.109, 3.498, 11.887], [-3.698, 7.915, 11.984], [-6.189, 8.559, 12.066], [-4.244, 10.759, 12.096], [-0.258, 5.311, 12.446], [-1.975, 9.152, 13.13], [-2.831, 5.728, 13.139], [-1.417, 1.516, 13.126], [0.491, 8.451, 13.163], [2.078, 4.47, 13.19], [-5.288, 6.451, 13.206], [-7.734, 7.024, 13.265], [0.299, 3.056, 14.192], [-1.194, 7.083, 14.356], [-2.127, 3.663, 14.415], [-4.586, 4.375, 14.451], [-7.016, 5.009, 14.455], [1.217, 6.426, 14.425], [-3.601, 7.766, 14.462], [3.67, 5.714, 14.485], [-6.042, 8.443, 14.501], [-1.91, 9.128, 15.693], [-1.405, 1.643, 15.683], [-0.468, 5.026, 15.692], [0.506, 8.457, 15.71], [-2.882, 5.718, 15.722], [1.954, 4.348, 15.718], [-5.316, 6.399, 15.747], [-4.344, 9.799, 15.738], [-7.73, 7.102, 15.757], [-4.581, 4.348, 16.995], [-1.185, 7.083, 16.959], [-2.162, 3.671, 16.969], [-7.008, 5.022, 16.981], [-3.606, 7.766, 16.987], [3.65, 5.721, 16.981], [-6.029, 8.458, 17.008], [1.235, 6.41, 16.961], [0.258, 3.0, 16.933], [-1.912, 9.127, 18.263], [-2.884, 5.721, 18.267], [0.503, 8.455, 18.265], [-4.336, 9.822, 18.267], [-5.307, 6.396, 18.266], [1.95, 4.357, 18.249], [-7.729, 7.091, 18.252], [-0.464, 5.044, 18.246], [-1.435, 1.625, 18.235], [-3.61, 7.772, 19.528], [-4.579, 4.347, 19.55], [-1.189, 7.09, 19.535], [-6.035, 8.457, 19.523], [-6.996, 5.024, 19.52], [0.255, 2.992, 19.496], [3.647, 5.72, 19.508], [-2.162, 3.672, 19.524], [1.227, 6.413, 19.517], [-5.306, 6.404, 20.795], [-1.908, 9.129, 20.835], [-2.888, 5.721, 20.811], [-7.733, 7.078, 20.762], [-4.336, 9.825, 20.789], [-1.434, 1.618, 20.771], [1.942, 4.359, 20.776], [0.505, 8.46, 20.838], [-0.474, 5.048, 20.801]]}, "structure_relaxed_in_r2scan": {"lattice_angstrom": [[4.358, 6.152, 0.0], [-8.716, 6.152, 0.0], [3.424, -3.909, 40.341]], "species": ["Cu", "Cu", "Cu", "Cu", "Cu", "Cu", "Cu", "Cu", "Cu", "Cu", "Cu", "Cu", "Cu", "Cu", "Cu", "Cu", "Cu", "Cu", "Cu", "Cu", "Cu", "Al", "Cu", "Cu", "Al", "Cu", "Sb", "Cu", "Al", "Cu", "Cu", "Cu", "Sb", "Sb", "Sb", "Sb", "Ga", "Sb", "Ga", "Ga", "Sb", "Al", "Al", "Al", "Sb", "Sb", "Ga", "Sb", "Sb", "Sb", "Ga", "Ga", "Sb", "Al", "Sb", "Al", "Sb", "Al", "Ga", "Sb", "Ga", "Sb", "Ga", "Sb", "Sb", "Al", "Sb", "Al", "Sb", "Al", "Ga", "Sb", "Ga", "Sb", "Ga", "Sb", "Sb", "Al", "Sb", "Al", "Sb", "Al", "Ga", "Sb", "Ga", "Sb", "Ga", "Sb", "Sb", "Al", "Sb", "Al", "Al", "Sb", "Ga", "Sb", "Ga", "Sb", "Ga", "Sb", "Sb", "Cu", "Cu", "Al", "Sb", "Sb", "Al", "Cu", "Al", "Cu", "Cu", "Cu", "Cu", "Cu", "Cu", "Cu", "Cu", "Cu", "Cu", "Cu", "Cu", "Cu", "Cu", "Cu", "Cu", "Cu", "Cu", "Cu", "Cu", "Cu", "Cu", "Cu", "Cu", "Cu", "Cu", "Cu", "Cu", "Cu", "Cu", "Cu", "Cu", "Cu", "Cu", "Cu", "Cu", "Cu", "Cu", "Cu", "Cu", "Cu", "Cu", "Cu", "Cu", "Cu", "Cu", "Cu", "Cu", "Cu", "Cu", "Cu", "Cu", "Cu", "Cu", "Cu", "Cu", "Cu", "Cu"], "cartesian_positions_angstrom": [[-0.764, 6.231, -18.288], [-4.153, 3.445, -18.291], [-3.182, 6.897, -18.294], [1.684, 5.554, -18.248], [-1.705, 2.783, -18.256], [-2.22, 10.314, -18.245], [-4.625, 11.01, -18.222], [0.699, 2.107, -18.208], [-5.577, 7.576, -18.238], [-2.454, 4.827, -17.064], [-4.896, 5.487, -17.046], [-0.012, 4.2, -17.016], [0.945, 7.573, -16.985], [2.426, 3.491, -16.966], [-1.525, 8.258, -16.992], [-7.347, 6.219, -16.91], [-1.0, 0.718, -16.872], [-3.901, 8.969, -16.917], [-3.242, 6.859, -15.753], [-0.735, 6.253, -15.742], [-4.178, 3.428, -15.709], [-1.734, 2.789, -15.663], [1.711, 5.458, -15.67], [-2.27, 10.338, -15.656], [-5.616, 7.598, -15.692], [0.701, 2.212, -15.636], [-4.722, 10.499, -14.68], [-2.389, 4.875, -14.559], [-1.563, 8.222, -14.475], [0.944, 7.555, -14.437], [-0.99, 0.764, -14.343], [-7.305, 6.366, -14.283], [-4.854, 5.342, -14.075], [0.057, 4.372, -13.962], [-6.47, 8.052, -12.205], [2.107, 7.674, -12.085], [-8.609, 6.325, -12.061], [-2.083, 7.692, -11.91], [0.026, 6.063, -11.771], [-4.414, 6.466, -11.644], [-4.348, 10.835, -9.919], [-2.202, 3.054, -9.854], [2.188, 3.1, -9.806], [-2.168, 9.304, -9.802], [-4.341, 4.649, -9.742], [-0.02, 4.545, -9.652], [-4.35, 12.297, -7.665], [2.175, 7.678, -7.652], [-6.519, 7.688, -7.639], [-2.183, 7.723, -7.639], [-4.341, 6.173, -7.582], [-0.019, 6.183, -7.577], [-4.358, 4.62, -5.448], [-2.179, 9.228, -5.448], [-4.358, 10.772, -5.448], [2.179, 3.076, -5.448], [0.0, 4.62, -5.448], [-2.179, 3.076, -5.448], [-4.358, 6.152, -3.269], [-2.179, 7.684, -3.269], [4.358, 6.152, -3.269], [-6.537, 7.684, -3.269], [0.0, 6.152, -3.269], [2.179, 7.684, -3.269], [-4.358, 4.62, -1.09], [-2.179, 9.228, -1.09], [-4.358, 10.772, -1.09], [2.179, 3.076, -1.09], [0.0, 4.62, -1.09], [-2.179, 3.076, -1.09], [-4.358, 6.152, 1.09], [-2.179, 7.684, 1.09], [4.358, 6.152, 1.09], [-6.537, 7.684, 1.09], [0.0, 6.152, 1.09], [2.179, 7.684, 1.09], [-4.358, 4.62, 3.269], [-2.179, 9.228, 3.269], [-4.358, 10.772, 3.269], [2.179, 3.076, 3.269], [0.0, 4.62, 3.269], [-2.179, 3.076, 3.269], [-4.358, 6.152, 5.448], [-2.179, 7.684, 5.448], [4.358, 6.152, 5.448], [-6.537, 7.684, 5.448], [0.0, 6.152, 5.448], [2.179, 7.684, 5.448], [-4.361, 4.48, 7.482], [2.133, 3.139, 7.571], [-4.388, 10.782, 7.615], [-2.249, 9.203, 7.628], [-2.114, 3.053, 7.667], [-0.007, 4.712, 7.712], [-4.334, 6.176, 9.453], [-6.548, 7.643, 9.646], [-4.362, 12.274, 9.82], [-2.233, 7.744, 9.851], [0.024, 6.324, 9.899], [-2.078, 1.659, 9.996], [-4.524, 4.464, 11.594], [-2.13, 3.48, 11.881], [-3.652, 7.869, 11.973], [-6.089, 8.561, 12.071], [-4.243, 10.749, 12.073], [-0.28, 5.309, 12.437], [-1.978, 9.17, 13.12], [-2.832, 5.701, 13.138], [-1.42, 1.507, 13.14], [0.478, 8.445, 13.194], [2.068, 4.479, 13.173], [-5.263, 6.446, 13.219], [-7.715, 7.048, 13.247], [0.291, 3.058, 14.231], [-1.205, 7.074, 14.358], [-2.138, 3.654, 14.427], [-4.575, 4.379, 14.464], [-7.005, 5.027, 14.458], [1.206, 6.418, 14.434], [-3.606, 7.766, 14.457], [3.686, 5.716, 14.474], [-6.047, 8.44, 14.508], [-1.908, 9.131, 15.702], [-1.405, 1.632, 15.696], [-0.478, 5.026, 15.709], [0.495, 8.45, 15.725], [-2.88, 5.719, 15.728], [1.952, 4.354, 15.718], [-5.321, 6.401, 15.769], [-4.345, 9.806, 15.734], [-7.731, 7.103, 15.759], [-4.579, 4.352, 17.006], [-1.186, 7.08, 16.973], [-2.165, 3.665, 16.973], [-7.015, 5.022, 16.99], [-3.61, 7.765, 16.985], [3.647, 5.719, 16.984], [-6.022, 8.467, 17.017], [1.231, 6.405, 16.976], [0.262, 3.003, 16.944], [-1.911, 9.128, 18.268], [-2.881, 5.717, 18.274], [0.502, 8.455, 18.276], [-4.334, 9.82, 18.281], [-5.311, 6.393, 18.282], [1.947, 4.355, 18.265], [-7.73, 7.093, 18.259], [-0.471, 5.047, 18.26], [-1.442, 1.634, 18.246], [-3.612, 7.764, 19.532], [-4.583, 4.341, 19.56], [-1.194, 7.098, 19.556], [-6.035, 8.457, 19.537], [-6.996, 5.025, 19.535], [0.248, 2.993, 19.51], [3.641, 5.724, 19.505], [-2.165, 3.682, 19.544], [1.219, 6.411, 19.529], [-5.303, 6.41, 20.815], [-1.918, 9.133, 20.854], [-2.898, 5.725, 20.836], [-7.735, 7.075, 20.778], [-4.345, 9.822, 20.803], [-1.441, 1.613, 20.786], [1.936, 4.364, 20.793], [0.505, 8.459, 20.857], [-0.476, 5.055, 20.829]]}}, {"contact_face": "(311)", "contact_strains_percent": [3.9, -2.7], "area_angstrom2": 53.6, "formula": "Al14Cu57Ga12Sb26", "electron_barrier_eV": 0.44, "hole_barrier_eV": 0.41, "interface_energy_J_per_m2": 0.87, "rough_electron_barriers_at_the_semiconductors_upper_and_lower_faces_from_the_field_in_its_middle_eV": [0.51, 0.38], "k_mesh": [4, 4, 1], "largest_force_eV_per_angstrom": 0.031, "relaxation_settled": true, "thickest_mixed_layer_angstrom": 1.2, "contact_atoms": 57, "contact_atoms_over_3.6_angstrom_from_the_semiconductors": 32, "structure_from_the_learned_potential": {"lattice_angstrom": [[4.358, 6.152, 0.0], [-4.358, 6.152, 0.0], [0.05, -2.505, 39.888]], "species": ["Cu", "Cu", "Cu", "Cu", "Cu", "Cu", "Cu", "Cu", "Cu", "Cu", "Cu", "Cu", "Cu", "Cu", "Cu", "Cu", "Cu", "Cu", "Al", "Al", "Cu", "Sb", "Sb", "Sb", "Sb", "Ga", "Ga", "Al", "Al", "Sb", "Sb", "Sb", "Sb", "Ga", "Ga", "Sb", "Al", "Sb", "Al", "Ga", "Sb", "Ga", "Sb", "Sb", "Al", "Sb", "Al", "Ga", "Sb", "Ga", "Sb", "Sb", "Al", "Sb", "Al", "Ga", "Sb", "Ga", "Sb", "Sb", "Sb", "Al", "Al", "Ga", "Ga", "Sb", "Sb", "Sb", "Sb", "Al", "Al", "Cu", "Cu", "Cu", "Cu", "Cu", "Cu", "Cu", "Cu", "Cu", "Cu", "Cu", "Cu", "Cu", "Cu", "Cu", "Cu", "Cu", "Cu", "Cu", "Cu", "Cu", "Cu", "Cu", "Cu", "Cu", "Cu", "Cu", "Cu", "Cu", "Cu", "Cu", "Cu", "Cu", "Cu", "Cu", "Cu", "Cu", "Cu"], "cartesian_positions_angstrom": [[-0.603, 2.782, -18.439], [3.746, 6.485, -18.43], [-0.614, 10.166, -18.405], [-0.616, 5.262, -18.396], [-0.585, 7.705, -18.373], [1.756, 5.269, -17.373], [-2.595, 4.002, -17.354], [-2.598, 6.486, -17.321], [1.759, 2.784, -17.317], [1.783, 7.717, -17.27], [-0.237, 3.965, -16.308], [-0.234, 11.45, -16.283], [-0.218, 1.545, -16.232], [-0.227, 8.944, -16.217], [-0.246, 6.481, -16.143], [2.157, 4.053, -15.231], [-2.237, 5.215, -15.216], [2.136, 6.495, -15.13], [-2.231, 7.724, -15.094], [2.277, 8.928, -14.994], [0.218, 7.806, -14.0], [0.109, 4.901, -13.934], [0.038, 10.507, -13.874], [-2.228, 7.749, -12.188], [2.276, 7.782, -12.138], [0.022, 12.291, -11.844], [-0.001, 6.359, -11.695], [2.163, 3.088, -9.918], [-2.166, 3.104, -9.869], [-0.007, 10.74, -9.725], [0.009, 4.639, -9.714], [-2.187, 7.722, -7.688], [2.189, 7.717, -7.668], [4.36, 6.18, -7.588], [-0.001, 6.202, -7.573], [0.0, 10.772, -5.448], [2.179, 3.076, -5.448], [0.0, 4.62, -5.448], [-2.179, 3.076, -5.448], [4.358, 6.152, -3.269], [-2.179, 7.684, -3.269], [0.0, 6.152, -3.269], [2.179, 7.684, -3.269], [0.0, 10.772, -1.09], [2.179, 3.076, -1.09], [0.0, 4.62, -1.09], [-2.179, 3.076, -1.09], [4.358, 6.152, 1.09], [-2.179, 7.684, 1.09], [0.0, 6.152, 1.09], [2.179, 7.684, 1.09], [0.0, 10.772, 3.269], [2.179, 3.076, 3.269], [0.0, 4.62, 3.269], [-2.179, 3.076, 3.269], [4.358, 6.152, 5.448], [-2.179, 7.684, 5.448], [0.0, 6.152, 5.448], [2.179, 7.684, 5.448], [-0.002, 4.533, 7.544], [-0.007, 10.749, 7.569], [-2.161, 9.191, 7.688], [2.151, 9.189, 7.688], [0.012, 0.188, 9.539], [-0.006, 6.132, 9.621], [-2.121, 7.702, 9.951], [2.119, 7.712, 9.988], [-0.056, 4.276, 11.6], [-0.091, 10.987, 11.699], [2.113, 8.874, 12.631], [-2.18, 7.669, 12.771], [2.177, 6.432, 12.774], [-2.135, 5.186, 12.934], [2.184, 3.981, 12.922], [-4.146, 6.434, 13.842], [0.197, 2.748, 13.87], [0.198, 7.648, 13.936], [0.214, 5.259, 13.986], [0.243, 10.049, 14.039], [2.56, 7.683, 14.901], [-1.78, 8.881, 15.006], [-1.78, 6.444, 15.025], [-1.764, 3.956, 15.056], [2.591, 5.229, 15.046], [0.558, 1.514, 16.043], [0.608, 3.971, 16.094], [0.609, 11.366, 16.104], [0.603, 6.439, 16.124], [0.599, 8.879, 16.148], [-1.377, 10.129, 17.167], [-1.398, 7.664, 17.176], [-1.37, 5.205, 17.186], [-1.381, 2.736, 17.17], [2.975, 6.452, 17.157], [1.001, 2.743, 18.237], [-3.357, 6.442, 18.241], [1.014, 10.132, 18.263], [1.007, 7.661, 18.274], [1.008, 5.202, 18.258], [-0.97, 1.52, 19.324], [3.39, 5.209, 19.308], [-0.972, 8.896, 19.318], [-0.968, 6.433, 19.34], [-0.964, 3.975, 19.337], [1.42, 6.426, 20.414], [1.417, 3.982, 20.4], [-2.944, 7.669, 20.394], [-2.926, 5.209, 20.408], [1.412, 8.899, 20.406]]}, "structure_relaxed_in_r2scan": {"lattice_angstrom": [[4.358, 6.152, 0.0], [-4.358, 6.152, 0.0], [0.015, -2.5, 39.907]], "species": ["Cu", "Cu", "Cu", "Cu", "Cu", "Cu", "Cu", "Cu", "Cu", "Cu", "Cu", "Cu", "Cu", "Cu", "Cu", "Cu", "Cu", "Cu", "Al", "Al", "Cu", "Sb", "Sb", "Sb", "Sb", "Ga", "Ga", "Al", "Al", "Sb", "Sb", "Sb", "Sb", "Ga", "Ga", "Sb", "Al", "Sb", "Al", "Ga", "Sb", "Ga", "Sb", "Sb", "Al", "Sb", "Al", "Ga", "Sb", "Ga", "Sb", "Sb", "Al", "Sb", "Al", "Ga", "Sb", "Ga", "Sb", "Sb", "Sb", "Al", "Al", "Ga", "Ga", "Sb", "Sb", "Sb", "Sb", "Al", "Al", "Cu", "Cu", "Cu", "Cu", "Cu", "Cu", "Cu", "Cu", "Cu", "Cu", "Cu", "Cu", "Cu", "Cu", "Cu", "Cu", "Cu", "Cu", "Cu", "Cu", "Cu", "Cu", "Cu", "Cu", "Cu", "Cu", "Cu", "Cu", "Cu", "Cu", "Cu", "Cu", "Cu", "Cu", "Cu", "Cu", "Cu", "Cu"], "cartesian_positions_angstrom": [[-0.582, 2.772, -18.449], [3.764, 6.47, -18.431], [-0.604, 10.158, -18.402], [-0.602, 5.243, -18.404], [-0.556, 7.695, -18.371], [1.758, 5.258, -17.377], [-2.598, 3.984, -17.354], [-2.574, 6.463, -17.329], [1.772, 2.781, -17.324], [1.784, 7.708, -17.275], [-0.232, 3.954, -16.303], [-0.241, 11.447, -16.269], [-0.234, 1.531, -16.236], [-0.223, 8.937, -16.196], [-0.25, 6.469, -16.14], [2.141, 4.038, -15.218], [-2.258, 5.196, -15.204], [2.111, 6.476, -15.158], [-2.261, 7.702, -15.109], [2.249, 8.91, -14.998], [0.221, 7.789, -13.948], [0.095, 4.919, -13.918], [0.032, 10.491, -13.844], [-2.241, 7.767, -12.19], [2.286, 7.8, -12.125], [0.017, 12.296, -11.841], [-0.002, 6.398, -11.68], [2.16, 3.084, -9.91], [-2.165, 3.11, -9.858], [-0.01, 10.752, -9.722], [0.008, 4.657, -9.715], [-2.189, 7.716, -7.677], [2.193, 7.713, -7.658], [4.361, 6.165, -7.589], [0.002, 6.196, -7.573], [0.0, 10.772, -5.448], [2.179, 3.076, -5.448], [0.0, 4.62, -5.448], [-2.179, 3.076, -5.448], [4.358, 6.152, -3.269], [-2.179, 7.684, -3.269], [0.0, 6.152, -3.269], [2.179, 7.684, -3.269], [0.0, 10.772, -1.09], [2.179, 3.076, -1.09], [0.0, 4.62, -1.09], [-2.179, 3.076, -1.09], [4.358, 6.152, 1.09], [-2.179, 7.684, 1.09], [0.0, 6.152, 1.09], [2.179, 7.684, 1.09], [0.0, 10.772, 3.269], [2.179, 3.076, 3.269], [0.0, 4.62, 3.269], [-2.179, 3.076, 3.269], [4.358, 6.152, 5.448], [-2.179, 7.684, 5.448], [0.0, 6.152, 5.448], [2.179, 7.684, 5.448], [0.003, 4.565, 7.55], [-0.007, 10.785, 7.571], [-2.157, 9.211, 7.677], [2.151, 9.217, 7.674], [0.015, 0.237, 9.534], [-0.005, 6.166, 9.627], [-2.112, 7.742, 9.95], [2.118, 7.748, 9.963], [-0.041, 4.275, 11.567], [-0.091, 10.984, 11.664], [2.162, 8.854, 12.628], [-2.147, 7.654, 12.796], [2.212, 6.401, 12.806], [-2.126, 5.174, 12.918], [2.194, 3.967, 12.914], [-4.139, 6.416, 13.847], [0.208, 2.74, 13.875], [0.221, 7.628, 13.943], [0.219, 5.248, 13.977], [0.248, 10.032, 14.014], [2.57, 7.665, 14.9], [-1.775, 8.877, 15.016], [-1.789, 6.423, 15.031], [-1.766, 3.942, 15.048], [2.59, 5.21, 15.046], [0.544, 1.5, 16.048], [0.601, 3.964, 16.099], [0.602, 11.346, 16.099], [0.607, 6.426, 16.125], [0.594, 8.87, 16.147], [-1.38, 10.116, 17.175], [-1.414, 7.651, 17.181], [-1.367, 5.192, 17.196], [-1.391, 2.729, 17.166], [2.959, 6.439, 17.166], [0.99, 2.735, 18.239], [-3.369, 6.429, 18.238], [1.0, 10.127, 18.266], [0.993, 7.649, 18.276], [0.993, 5.191, 18.271], [-0.977, 1.515, 19.333], [3.378, 5.202, 19.316], [-0.974, 8.888, 19.328], [-0.976, 6.428, 19.356], [-0.973, 3.964, 19.349], [1.41, 6.422, 20.42], [1.405, 3.971, 20.414], [-2.959, 7.656, 20.395], [-2.933, 5.199, 20.421], [1.39, 8.89, 20.417]]}}, {"contact_face": "(100)", "contact_strains_percent": [5.5, -0.6], "area_angstrom2": 80.4, "formula": "Al21Cu98Ga18Sb39", "electron_barrier_eV": 0.3, "hole_barrier_eV": 0.55, "interface_energy_J_per_m2": 0.88, "k_mesh": [4, 4, 1], "largest_force_eV_per_angstrom": 0.034, "relaxation_settled": true, "thickest_mixed_layer_angstrom": 0.0, "contact_atoms": 98, "contact_atoms_over_3.6_angstrom_from_the_semiconductors": 66, "structure_from_the_learned_potential": {"lattice_angstrom": [[4.358, 6.152, 0.0], [-8.716, 6.152, 0.0], [-2.56, 3.309, 42.202]], "species": ["Cu", "Cu", "Cu", "Cu", "Cu", "Cu", "Cu", "Cu", "Cu", "Cu", "Cu", "Cu", "Cu", "Cu", "Cu", "Cu", "Cu", "Cu", "Cu", "Cu", "Cu", "Cu", "Cu", "Cu", "Al", "Cu", "Al", "Al", "Sb", "Sb", "Sb", "Sb", "Ga", "Sb", "Ga", "Sb", "Ga", "Al", "Sb", "Al", "Sb", "Al", "Sb", "Sb", "Sb", "Sb", "Ga", "Ga", "Ga", "Sb", "Al", "Sb", "Al", "Sb", "Al", "Ga", "Sb", "Ga", "Sb", "Ga", "Sb", "Sb", "Al", "Sb", "Al", "Sb", "Al", "Ga", "Sb", "Ga", "Sb", "Ga", "Sb", "Sb", "Al", "Sb", "Al", "Sb", "Al", "Ga", "Sb", "Ga", "Sb", "Ga", "Sb", "Sb", "Al", "Sb", "Al", "Sb", "Al", "Ga", "Sb", "Ga", "Ga", "Sb", "Sb", "Sb", "Sb", "Sb", "Al", "Cu", "Al", "Al", "Cu", "Cu", "Cu", "Cu", "Cu", "Cu", "Cu", "Cu", "Cu", "Cu", "Cu", "Cu", "Cu", "Cu", "Cu", "Cu", "Cu", "Cu", "Cu", "Cu", "Cu", "Cu", "Cu", "Cu", "Cu", "Cu", "Cu", "Cu", "Cu", "Cu", "Cu", "Cu", "Cu", "Cu", "Cu", "Cu", "Cu", "Cu", "Cu", "Cu", "Cu", "Cu", "Cu", "Cu", "Cu", "Cu", "Cu", "Cu", "Cu", "Cu", "Cu", "Cu", "Cu", "Cu", "Cu", "Cu", "Cu", "Cu", "Cu", "Cu", "Cu", "Cu", "Cu", "Cu", "Cu", "Cu", "Cu", "Cu", "Cu", "Cu", "Cu", "Cu"], "cartesian_positions_angstrom": [[0.908, 3.919, -17.976], [-1.352, 5.487, -17.953], [2.347, 5.952, -17.964], [0.132, 7.524, -17.946], [-0.544, 1.822, -17.957], [-2.778, 3.408, -17.932], [-7.067, 6.457, -17.853], [-4.187, 10.579, -17.838], [-3.497, 7.018, -17.804], [-2.023, 9.078, -17.787], [-5.621, 8.544, -17.808], [-4.946, 4.947, -17.787], [-0.929, 3.615, -16.297], [0.446, 5.74, -16.284], [1.206, 2.142, -16.24], [2.016, 7.698, -16.245], [4.136, 6.267, -16.175], [-3.005, 5.161, -16.161], [-1.636, 7.249, -16.121], [2.525, 4.319, -16.084], [-3.827, 8.771, -16.03], [-2.366, 10.878, -16.005], [-0.058, 9.141, -16.012], [-5.336, 6.815, -15.997], [-2.39, 3.2, -14.389], [0.329, 7.248, -14.373], [-6.021, 8.637, -14.358], [-1.982, 8.947, -14.345], [-4.302, 10.788, -14.182], [-4.612, 5.016, -14.173], [0.301, 4.348, -14.114], [-2.205, 1.604, -12.142], [0.01, 0.055, -11.999], [-2.147, 7.678, -11.992], [0.018, 6.109, -11.985], [-6.505, 7.711, -11.918], [-4.357, 6.198, -11.797], [-2.172, 3.046, -9.856], [-4.354, 10.804, -9.823], [-2.182, 9.246, -9.816], [-0.005, 4.612, -9.799], [2.19, 3.125, -9.774], [-4.334, 4.575, -9.738], [2.186, 7.691, -7.653], [-2.18, 7.706, -7.64], [-6.531, 7.696, -7.632], [-4.352, 12.311, -7.618], [-0.006, 6.167, -7.619], [-4.35, 6.167, -7.598], [-4.358, 4.62, -5.448], [-2.179, 9.228, -5.448], [-4.358, 10.772, -5.448], [2.179, 3.076, -5.448], [0.0, 4.62, -5.448], [-2.179, 3.076, -5.448], [-4.358, 6.152, -3.269], [-2.179, 7.684, -3.269], [4.358, 6.152, -3.269], [-6.537, 7.684, -3.269], [0.0, 6.152, -3.269], [2.179, 7.684, -3.269], [-4.358, 4.62, -1.09], [-2.179, 9.228, -1.09], [-4.358, 10.772, -1.09], [2.179, 3.076, -1.09], [0.0, 4.62, -1.09], [-2.179, 3.076, -1.09], [-4.358, 6.152, 1.09], [-2.179, 7.684, 1.09], [4.358, 6.152, 1.09], [-6.537, 7.684, 1.09], [0.0, 6.152, 1.09], [2.179, 7.684, 1.09], [-4.358, 4.62, 3.269], [-2.179, 9.228, 3.269], [-4.358, 10.772, 3.269], [2.179, 3.076, 3.269], [0.0, 4.62, 3.269], [-2.179, 3.076, 3.269], [-4.358, 6.152, 5.448], [-2.179, 7.684, 5.448], [4.358, 6.152, 5.448], [-6.537, 7.684, 5.448], [0.0, 6.152, 5.448], [2.179, 7.684, 5.448], [-4.346, 4.551, 7.571], [2.177, 3.108, 7.594], [-0.017, 4.595, 7.622], [-2.196, 9.223, 7.624], [-4.365, 10.788, 7.646], [-2.18, 3.023, 7.664], [-4.373, 6.186, 9.613], [-6.521, 7.696, 9.742], [0.008, 6.088, 9.807], [0.0, 0.033, 9.824], [-2.16, 7.657, 9.801], [2.142, 7.734, 9.953], [0.284, 4.32, 11.934], [-4.634, 4.988, 11.98], [-4.321, 10.764, 12.008], [-2.0, 8.923, 12.154], [0.303, 7.226, 12.183], [-2.412, 3.178, 12.198], [-6.027, 8.604, 12.189], [-0.08, 9.117, 13.826], [-5.348, 6.779, 13.818], [-2.379, 10.843, 13.826], [2.495, 4.298, 13.901], [-3.836, 8.733, 13.848], [-1.658, 7.224, 13.929], [-3.028, 5.136, 13.97], [4.108, 6.245, 14.002], [1.988, 7.678, 14.056], [1.177, 2.118, 14.06], [0.415, 5.722, 14.099], [-0.96, 3.597, 14.111], [-5.636, 8.513, 15.614], [-4.954, 4.911, 15.61], [-2.032, 9.044, 15.609], [-3.506, 6.983, 15.626], [-4.201, 10.547, 15.644], [-7.08, 6.426, 15.663], [-2.807, 3.389, 15.751], [-0.581, 1.809, 15.774], [2.312, 5.937, 15.779], [0.103, 7.506, 15.764], [-1.383, 5.468, 15.771], [0.872, 3.904, 15.789], [-0.973, 3.645, 17.435], [1.286, 2.063, 17.411], [-5.29, 6.71, 17.392], [-3.199, 5.215, 17.44], [1.932, 7.751, 17.459], [4.187, 6.158, 17.423], [-2.388, 10.804, 17.403], [-0.277, 9.312, 17.438], [0.467, 5.711, 17.447], [2.741, 4.107, 17.412], [-3.84, 8.76, 17.393], [-1.738, 7.275, 17.444], [-0.567, 1.834, 19.098], [-7.102, 6.447, 19.147], [-4.969, 4.937, 19.193], [-2.789, 3.401, 19.147], [2.334, 5.926, 19.099], [-4.2, 10.542, 19.157], [-2.065, 9.038, 19.194], [0.111, 7.499, 19.155], [0.881, 3.884, 19.094], [-5.651, 8.494, 19.15], [-3.516, 6.989, 19.189], [-1.341, 5.447, 19.142], [4.118, 6.217, 20.845], [-2.435, 10.841, 20.904], [-0.215, 9.268, 20.892], [1.984, 7.72, 20.825], [2.662, 4.164, 20.852], [-3.889, 8.782, 20.918], [-1.669, 7.22, 20.898], [0.528, 5.669, 20.834], [1.21, 2.115, 20.848], [-5.337, 6.738, 20.912], [-3.116, 5.17, 20.891], [-0.922, 3.622, 20.836], [-4.283, 10.613, 22.6], [-2.058, 9.034, 22.575], [0.202, 7.441, 22.575], [2.327, 5.95, 22.618], [-5.746, 8.552, 22.608], [-3.498, 6.965, 22.59], [-1.254, 5.395, 22.579], [0.875, 3.9, 22.621], [-7.182, 6.498, 22.609], [-4.951, 4.922, 22.566], [-2.711, 3.34, 22.567], [-0.581, 1.841, 22.611]]}, "structure_relaxed_in_r2scan": {"lattice_angstrom": [[4.358, 6.152, 0.0], [-8.716, 6.152, 0.0], [-2.557, 3.323, 42.229]], "species": ["Cu", "Cu", "Cu", "Cu", "Cu", "Cu", "Cu", "Cu", "Cu", "Cu", "Cu", "Cu", "Cu", "Cu", "Cu", "Cu", "Cu", "Cu", "Cu", "Cu", "Cu", "Cu", "Cu", "Cu", "Al", "Cu", "Al", "Al", "Sb", "Sb", "Sb", "Sb", "Ga", "Sb", "Ga", "Sb", "Ga", "Al", "Sb", "Al", "Sb", "Al", "Sb", "Sb", "Sb", "Sb", "Ga", "Ga", "Ga", "Sb", "Al", "Sb", "Al", "Sb", "Al", "Ga", "Sb", "Ga", "Sb", "Ga", "Sb", "Sb", "Al", "Sb", "Al", "Sb", "Al", "Ga", "Sb", "Ga", "Sb", "Ga", "Sb", "Sb", "Al", "Sb", "Al", "Sb", "Al", "Ga", "Sb", "Ga", "Sb", "Ga", "Sb", "Sb", "Al", "Sb", "Al", "Sb", "Al", "Ga", "Sb", "Ga", "Ga", "Sb", "Sb", "Sb", "Sb", "Sb", "Al", "Cu", "Al", "Al", "Cu", "Cu", "Cu", "Cu", "Cu", "Cu", "Cu", "Cu", "Cu", "Cu", "Cu", "Cu", "Cu", "Cu", "Cu", "Cu", "Cu", "Cu", "Cu", "Cu", "Cu", "Cu", "Cu", "Cu", "Cu", "Cu", "Cu", "Cu", "Cu", "Cu", "Cu", "Cu", "Cu", "Cu", "Cu", "Cu", "Cu", "Cu", "Cu", "Cu", "Cu", "Cu", "Cu", "Cu", "Cu", "Cu", "Cu", "Cu", "Cu", "Cu", "Cu", "Cu", "Cu", "Cu", "Cu", "Cu", "Cu", "Cu", "Cu", "Cu", "Cu", "Cu", "Cu", "Cu", "Cu", "Cu", "Cu", "Cu", "Cu", "Cu", "Cu", "Cu"], "cartesian_positions_angstrom": [[0.914, 3.892, -17.972], [-1.363, 5.482, -17.947], [2.356, 5.937, -17.966], [0.124, 7.518, -17.962], [-0.532, 1.804, -17.954], [-2.79, 3.405, -17.93], [-7.062, 6.431, -17.868], [-4.194, 10.555, -17.844], [-3.504, 6.999, -17.824], [-2.028, 9.071, -17.81], [-5.617, 8.527, -17.816], [-4.938, 4.93, -17.792], [-0.927, 3.605, -16.313], [0.45, 5.734, -16.31], [1.225, 2.104, -16.241], [2.023, 7.686, -16.254], [4.147, 6.238, -16.189], [-3.014, 5.165, -16.151], [-1.656, 7.248, -16.14], [2.537, 4.296, -16.101], [-3.818, 8.746, -16.044], [-2.363, 10.855, -16.029], [-0.08, 9.153, -16.048], [-5.328, 6.791, -15.99], [-2.398, 3.198, -14.406], [0.304, 7.258, -14.424], [-6.014, 8.65, -14.356], [-1.963, 8.94, -14.336], [-4.289, 10.775, -14.174], [-4.615, 4.996, -14.135], [0.284, 4.365, -14.11], [-2.205, 1.631, -12.135], [-0.004, 0.069, -11.999], [-2.166, 7.689, -11.974], [0.015, 6.138, -12.009], [-6.51, 7.712, -11.918], [-4.362, 6.206, -11.77], [-2.165, 3.057, -9.845], [-4.359, 10.823, -9.818], [-2.189, 9.251, -9.805], [-0.004, 4.645, -9.807], [2.183, 3.134, -9.782], [-4.338, 4.582, -9.72], [2.189, 7.685, -7.641], [-2.181, 7.697, -7.629], [-6.532, 7.698, -7.63], [-4.351, 12.311, -7.617], [-0.003, 6.162, -7.622], [-4.354, 6.166, -7.597], [-4.358, 4.62, -5.448], [-2.179, 9.228, -5.448], [-4.358, 10.772, -5.448], [2.179, 3.076, -5.448], [0.0, 4.62, -5.448], [-2.179, 3.076, -5.448], [-4.358, 6.152, -3.269], [-2.179, 7.684, -3.269], [4.358, 6.152, -3.269], [-6.537, 7.684, -3.269], [0.0, 6.152, -3.269], [2.179, 7.684, -3.269], [-4.358, 4.62, -1.09], [-2.179, 9.228, -1.09], [-4.358, 10.772, -1.09], [2.179, 3.076, -1.09], [0.0, 4.62, -1.09], [-2.179, 3.076, -1.09], [-4.358, 6.152, 1.09], [-2.179, 7.684, 1.09], [4.358, 6.152, 1.09], [-6.537, 7.684, 1.09], [0.0, 6.152, 1.09], [2.179, 7.684, 1.09], [-4.358, 4.62, 3.269], [-2.179, 9.228, 3.269], [-4.358, 10.772, 3.269], [2.179, 3.076, 3.269], [0.0, 4.62, 3.269], [-2.179, 3.076, 3.269], [-4.358, 6.152, 5.448], [-2.179, 7.684, 5.448], [4.358, 6.152, 5.448], [-6.537, 7.684, 5.448], [0.0, 6.152, 5.448], [2.179, 7.684, 5.448], [-4.351, 4.562, 7.552], [2.174, 3.116, 7.602], [-0.013, 4.623, 7.62], [-2.202, 9.235, 7.618], [-4.369, 10.809, 7.638], [-2.176, 3.04, 7.659], [-4.387, 6.196, 9.588], [-6.53, 7.707, 9.752], [-0.011, 6.112, 9.819], [-0.015, 0.048, 9.823], [-2.186, 7.669, 9.781], [2.135, 7.751, 9.94], [0.246, 4.331, 11.918], [-4.632, 4.962, 11.934], [-4.305, 10.77, 12.004], [-1.99, 8.919, 12.137], [0.287, 7.236, 12.211], [-2.431, 3.168, 12.199], [-6.007, 8.622, 12.202], [-0.105, 9.125, 13.853], [-5.325, 6.754, 13.805], [-2.364, 10.825, 13.839], [2.505, 4.285, 13.915], [-3.819, 8.713, 13.85], [-1.677, 7.222, 13.934], [-3.045, 5.141, 13.959], [4.115, 6.228, 14.014], [1.987, 7.671, 14.063], [1.195, 2.091, 14.06], [0.421, 5.722, 14.102], [-0.963, 3.585, 14.112], [-5.627, 8.505, 15.603], [-4.95, 4.899, 15.613], [-2.035, 9.044, 15.626], [-3.508, 6.974, 15.637], [-4.2, 10.527, 15.638], [-7.072, 6.408, 15.668], [-2.819, 3.393, 15.743], [-0.572, 1.8, 15.763], [2.317, 5.928, 15.774], [0.094, 7.5, 15.77], [-1.386, 5.466, 15.756], [0.87, 3.892, 15.772], [-0.974, 3.642, 17.424], [1.29, 2.057, 17.402], [-5.288, 6.704, 17.387], [-3.195, 5.208, 17.445], [1.935, 7.748, 17.444], [4.181, 6.153, 17.415], [-2.394, 10.803, 17.415], [-0.268, 9.304, 17.443], [0.458, 5.703, 17.434], [2.734, 4.099, 17.404], [-3.838, 8.753, 17.399], [-1.734, 7.266, 17.448], [-0.565, 1.826, 19.088], [-7.104, 6.446, 19.154], [-4.967, 4.93, 19.194], [-2.787, 3.393, 19.151], [2.328, 5.924, 19.092], [-4.203, 10.539, 19.161], [-2.064, 9.035, 19.198], [0.115, 7.492, 19.155], [0.881, 3.882, 19.094], [-5.652, 8.49, 19.151], [-3.513, 6.986, 19.203], [-1.343, 5.444, 19.144], [4.122, 6.216, 20.853], [-2.43, 10.833, 20.922], [-0.221, 9.265, 20.91], [1.982, 7.719, 20.834], [2.662, 4.162, 20.859], [-3.891, 8.78, 20.936], [-1.669, 7.217, 20.911], [0.529, 5.668, 20.849], [1.209, 2.117, 20.859], [-5.333, 6.728, 20.922], [-3.118, 5.168, 20.909], [-0.919, 3.619, 20.837], [-4.281, 10.612, 22.614], [-2.063, 9.028, 22.611], [0.2, 7.44, 22.595], [2.331, 5.95, 22.626], [-5.745, 8.549, 22.616], [-3.498, 6.965, 22.621], [-1.252, 5.388, 22.596], [0.874, 3.898, 22.64], [-7.171, 6.496, 22.62], [-4.943, 4.922, 22.598], [-2.713, 3.344, 22.585], [-0.587, 1.842, 22.618]]}}], "run_times": ["structure search with the learned potential PET-MAD, 6 runs (109 to 178 atoms): 622 to 1,091 s each on 16 vCPUs (AMD EPYC).", "r²SCAN relaxation in our DFT code, 4 runs (109 to 176 atoms): 211 to 672 s each on 16 vCPUs (Intel Xeon).", "r²SCAN single point in our DFT code (112 atoms): 1,356 s on 16 vCPUs (Intel Xeon).", "r²SCAN single point in our DFT code, 2 runs (167 to 176 atoms): 464 to 876 s each on 60 vCPUs (AMD EPYC, Intel Xeon).", "r²SCAN single point in our DFT code (109 atoms): 212 s on 16 vCPUs (Intel Xeon)."]}